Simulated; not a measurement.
{"formula": "Ca2Al", "space_group": "Pnma", "property": "optical response and colour of a metal", "method": {"name": "r²SCAN", "program": "dft", "known_error": "In our tests on 21 metals, its reflectance near 633 nm missed the measured one by 4 percentage points in the median, but by 19 to 28 in copper, TiN and AuAl₂, and in an earlier test by 38 in VN."}, "notes": ["The spectrum is that of independent particles, without local fields or spin–orbit coupling. The free electrons' damping isn't calculated, but taken as 0.1 eV. The transitions between bands are smeared by 0.1 eV, and their lifetimes, which would smooth peaks and dips, are left out.", "A reflectance is a flat surface's at normal incidence, and the colour is that of its mirror reflection in daylight. They and ε are means over polarisations. The film is free-standing and has that mean ε, and the sunlight is AM1.5G. The sphere is far smaller than the wavelength, and a value for a range is a mean over photon energy. The dip is the lowest clear local minimum from 390 to 750 nm, and its place is only rough.", "The lowest plasmon is taken as the first energy at which ε₁ rises through zero with an ε₂ under 2, or under 5 if that zero is sharp. The strongest peak of energy loss can lie far higher. Over 8 eV ε₁ often grazes zero, so the plasmon can be many eV wide, and another zero could have counted. Its energy hasn't been tested against measurement."], "structure": {"cell": {"a": 7.115, "b": 5.275, "c": 9.786}, "sites": [["Ca", "4c", 0.0343, 0.25, 0.2004], ["Ca", "4c", 0.1741, 0.25, 0.5667], ["Al", "4c", 0.2232, 0.25, 0.889]], "relaxed_in": "r²SCAN", "starting_structure": "a calculated one from the Alexandria database"}, "values": {"unscreened_plasma_energy_of_free_electrons_eV": 2.01, "least_unscreened_plasma_energy_over_polarisations_eV": 1.64, "polarisation_of_plasmon_and_onset": "along a", "lowest_plasmon_eV": 10.78, "interband_onset_eV": null, "reflectance_percent": {"450 nm": 59, "550 nm": 60, "633 nm": 57, "650 nm": 58}, "permittivity_at_633_nm": {"ε1": -5.3, "ε2": 13}, "dip_in_reflectance": {"wavelength_nm": 620, "reflectance_percent": 56}, "interband_ε2": {"0.5 eV": 47, "0.75 eV": 41, "1 eV": 27, "1.25 eV": 29, "1.5 eV": 23, "2 eV": 14, "3 eV": 5.0, "5 eV": 3.6}, "plasmonic_quality_−ε1/ε2_at_633_nm": 0.4, "colour_CIELAB": {"L*": 82, "a*": -4, "b*": 1, "C*": 4}, "sunlight_absorbed_by_an_opaque_piece_percent": 40, "daylight_through_a_10_nm_film_percent": 33, "width_of_hyperbolic_range_eV": 0.0, "absorption_of_a_small_sphere_in_water_um2_per_um3": {"400 to 700 nm": 32, "700 to 1350 nm": 6.1}, "mean_interband_ε2_from_800_to_2500_nm": 33}, "ground_state": {"method": "r²SCAN", "program": "dft", "energy_above_hull_meV_per_atom": 36, "magnetic_order": "none"}, "notes_on_the_results": {"notes": ["The free electrons' plasma energy is 2.01 eV (2.2 along a, 2.2 along b and 1.6 along c). The plasmon is given for light polarised along a, where the crystal conducts best. That polarisation's ε₁ first rises through zero at 0.70 eV, but with an ε₂ of 46 that is too damped to count as a plasmon. The lowest zero that is sharp, or has little loss, is the plasmon at 10.78 eV.", "Up to 8 eV, the mean ε₂ of the transitions between bands has a local peak of 3.8 at 5.7 eV. For light polarised along a, the ε₂ of the transitions between bands is already over 1 at 0.3 eV, the lowest energy that is looked at, so no onset is given. A clear window, in which it stays under 1 just above the plasmon, is looked for only where the plasmon lies under 5 eV.", "At 633 nm, by axis, ε is −4.8 + 13i along a, −1.4 + 13i along b and −9.8 + 14i along c. Depending on the polarisation, it reflects 55% along a, 49% along b and 65% along c, a contrast of 16 points.", "The absorption of a small sphere of it in water has no strong, clear peak between 0.5 and 5 eV, but rises to 110 μm² per μm³ by 5 eV. The sphere's plasmon needs ε₁ near −3.5 and a small ε₂.", "From 1.03 eV to 1.39 eV, ε₁ is negative for one polarisation and positive for another, and that is the widest of several such stretches. But to count as hyperbolic it has to be larger in size than ε₂ in both, and no such range is 0.05 eV wide. Within that stretch it comes nearest at 1.29 eV, where ε is −5.9 + 30i along a, −4.6 + 24i along b and 6.3 + 33i along c."]}, "run_times": {"this_property": ["r²SCAN single point with independent-particle optics (12 atoms, 168 k-points, 84-point k-mesh for the optics, 187 bands, k·p interpolation between the k-points): 3.5 min on 4 vCPUs (Intel Xeon)."]}}